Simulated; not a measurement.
{"film": "ZrSi2", "face": "ZrSi₂(021)", "precursor": "Zr(N(CH3)2)3Cp", "co_reactants": ["Si3H8"], "abbreviations": {"CpH": "cyclopentadiene, C5H6", "Cp": "cyclopentadienyl, C5H5"}, "about": "A calculated cycle of thermal atomic layer deposition (ALD), in growth on one face of the film itself, so it says nothing of nucleation on another material. Its values are calculated, and use a measurement only where they say so. The precursor and the process may never have been tried, and volatility wasn't calculated. * marks an adsorbed species, (g) a gas and (s) a solid. Formulas show which atoms are joined, and no multiple bonds.", "caveat": "In rev-vdW-DF2's tests of this slab with Cl, CO and an adatom, a finer k-mesh than the energies' moved an energy of adsorption by up to 0.02 eV (1.3%), a wider cell (where the site was the same) by 0.03 eV (2.3%), and more held layers by 0.10 eV (7.1%), where the percentages are of those energies' mean size. By rev-vdW-DF2's static energies this ending would take up more Si even at the film's Si-poor limit, so a lone fragment here binds to a face that would probably be partly covered.", "series": ["Thermal ALD on ZrSi₂(021) with Si3H8, in which the metal's precursor changes", "Thermal ALD on ZrSi₂(021) from Zr(N(CH3)2)3Cp, in which the co-reactant changes", "Thermal ALD from Zr(N(CH3)2)3Cp and Si3H8, in which the film or its face changes"], "conditions": "Zr(N(CH3)2)3Cp at 10 Pa for 2 s, then Si3H8 at 100 Pa for 10 s, each followed by 5 s in vacuum.", "method": {"slab": "The slab was cut from the crystal at rev-vdW-DF2's lattice (a = 3.698, b = 14.789, c = 3.674 Å), and is 8.9 Å thick, with its lowest 56% of atoms held and Si outermost. In rev-vdW-DF2 it had the lowest surface energy, by only 2.8%, of 36 endings of 9 low-index faces that aren't polar, each in its smallest cell, at chemical potentials midway between those of the film's equilibria with its two neighbouring solids.", "dft": "Plane-wave PAW DFT in our DFT code. Each adsorbed fragment and each step was calculated alone on a slab about 11 to 14 Å wide. Learned potentials proposed poses and paths, and rev-vdW-DF2 gave the structures and the adsorbates' harmonic vibrations. r²SCAN+rVV10, optB88-vdW and RPBE are single points on those. optB88-vdW is close kin to rev-vdW-DF2, so their agreement shows little. RPBE has no dispersion, and can leave a molecule unbound on those structures, which acts as a false barrier to its landing, so its kinetics means little for bulky precursors.", "network": "The steps were listed by rule: the loss of each ligand, the scissions of small fragments, chosen transfers of H and of ligands, and the ways to volatile products. A step outside that list may be faster. A metal complex or silane that any of our cycles doses is taken only in the pose in which it lands, even where a step makes it on the face. Some have a form that is lower by 0.2 to about 2 eV, so such a step can be far too slow. A larger ligand breaks down only by the one or two routes that a rough search with the learned potential PET-MAD found easiest, and takes H in one order. That choice matters: for one Ru precursor, adding other cycles' carbon fragments cut the growth 7 to 600 times, and the precursor's own deposition thousands of times.", "rates": "Harmonic transition-state theory, on the adsorbates' own modes less a saddle's lowest, with those under 50 cm⁻¹ raised to that, and ideal gases with their full entropy. There's no tunnelling, and equivalent paths count once. Diffusion and a molecule's landing in its adsorbed state are assumed to have no barrier. An atom joins or leaves a solid, with no barrier, as a bare adatom. On a flat face a lone one usually lies well above the solid, so the last ligand may leave more easily at a real step or island. A metal atom can also do so with one of the face's O, as at a kink, and in a further run with one halogen. Either can give etching, which may or may not be real. Where DFT's layers of a compound film's own elements, or of Al or Zn, gather into islands, atoms also pass straight between those and the solids, which can speed etching as well as growth, though a step's values are a lone adatom's. Other atoms first have to leave theirs.", "simulation": "Our own mean-field rate equations, with 15 sites a nm² and nothing fitted to measurements, ran from the clean face for up to 100 cycles. Residues can go on building up for thousands, so even a growth that isn't marked as still changing may later fall, or stop. By-products never return, one with a metal, Si or B but no C or H leaves no faster than its vapour pressure in that functional allows (where it isn't also a reactant, and the calculated solids and 100 Pa of O2 can make it up; RPBE's is often many powers of ten above the others', and can give false etching), and the face keeps its structure. In a cycle, residues stay on top and block the face, and a solid that their chemical potentials favour is only noted. The precursor was also run by itself, on the steps that all its cycles on this face share, and once more with its metal's carbides, nitrides, oxides and phosphides free to grow and one atomic layer of the film within reach. Any carbon of its own can also become graphite, with no barrier, in a third such run, and in no other. In those three its own O, and its N except on a nitride, are crowded as its other fragments are. No other solid has a surface of its own, so the model can miss the growth of an oxide that ends a real window. The cycles ended sooner only where they repeated exactly, or were very slow to integrate. Any others are marked as still changing if their deposit varied by over 5% plus 0.005 atoms a nm² in the last 30, unless they swing. A swing's mean can depend on the time steps. The metal and each calculated compound of the film's two elements can grow, with no barrier to nucleation or to mixing, though a bare metal atom reaches a compound only through its pure solid, and one atomic layer of the earlier film can react in each cycle, or in the whole of a reactant's run by itself. Many windows rest on that depth. Si or B that nothing takes up stays adsorbed, so its dose limits itself by assumption. Bare foreign adatoms that are under 1e-20 a site name no solid, unless the face also holds islands of them, or bare carbon chains.", "crowding": "A fragment's binding weakens as in DFT's layers of it, or of one with the same two or more atoms other than H, and steeply beyond the densest, which a small cell can make too sharp for a large ligand. Any other, and NH3, is raised by the layer's spreading pressure times its van der Waals footprint, and if it's volatile by at most its binding. Any attraction in DFT's layers is left out, unless single atoms gather into islands. A gas with a calculated vapour pressure counts as volatile above 1e-4 Pa, a sharp switch that can itself start or stop the growth. Only this cycle's own layers lend their curves, so another cycle on this face may crowd the same fragment differently. A molecule that may lie on top of the layer takes almost no room, so one that evaporates slowly can pile up past a layer. A metal complex's saddle is raised as its reactants are, and any other by the mean of its two sides. There are no hydrogen bonds between unlike species, so NH3 and H2O are hindered too much. In 5678 of our rev-vdW-DF2 calculations of a fragment or a saddle in a layer of another, made after this rule was chosen, the mean rise was 0.52 eV, and 0.80 eV by this rule, whose mean error was 0.50 eV (77% of the rises' mean size). 40% of those layers were of O, CO, Cl or F, and 75% on pure metals. A full layer can jam, since a step's products need their whole size in it, which can give a false lack of growth. Growth can be very sensitive to those sizes: making one residue 7% smaller cut one cycle's a hundredfold, and giving fragments that differ only in H their own sizes, in place of one, moved some onsets by over 200 K, in several functionals alike. The model also assumes that H crowds only H, that bare metal atoms crowd only each other, that a co-reactant's own O, N, halogen, Si, B, Al or Zn species crowd only each other (but for O beside a halide or oxide precursor), and that all the rest crowd each other. In DFT's layers those groups do crowd each other. The assumption stands in for a real layer's defects and for reactions on top of it, so the groups' amounts can add up to more than a real face holds. One further run has a single group. Where a layer was calculated in two cells, and its lone fragment binds more strongly in the wider one than in the narrower, that gain is left out, as is any smaller repulsion."}, "checks_against_measurements": ["This model missed our pass mark against published processes (70% of each outcome right, and temperatures within 50 K, better than guessing their median and 75% in order). So did an earlier version, whose cases guided its changes. It ran at its own doses, on flat faces, and is fitted to no case, but wasn't built blind to any. Growth counted, self-limited or not, at any temperature that the paper tried, unless one foreign solid stayed favoured. The figures are rev-vdW-DF2's. Its new cases are too few for a pass. Of 6 processes that grew the metal, it grew it in 3, but all of those are just old cases with one more dose. In 6 that grew an oxide or a nitride, it grew no metal, but nothing else either. For 7 precursors, its temperatures of decomposition were a mean 219 K from the published ones (42% of the absolute temperature; +162 K with its sign), or 120 K (23%; +40 K) if their carbon can become graphite, against 85 K for guessing their median. Many of the published ones are only upper bounds, and one is disputed. On the old cases, which are no test of the changes, it grew the metal in 19 of the 24 that did (RPBE in 4, and rev-vdW-DF2 in 2 if every adsorbate crowds every other), and wrongly in 3 of the 11 that didn't. It was off by 78 K (16%; +58 K) in 18 lowest reported temperatures of growth, against 47 K for guessing, and by 267 K (50%; +255 K) in 8 of decomposition, or 126 K (24%; +37 K) with graphite, against 86 K. Temperatures outside 50 to 650 °C count as those ends, and without graphite 9 of the 15 precursors didn't decompose below 650 °C. Most of the processes that grew the metal burn the ligands of Ru, Rh or Ir, and none confirms the model's growth from a chloride, or of a silicide or an aluminide.", "The model also missed our pass mark on published processes for Co, Cu, Ni, Pt, W and four nitrides, with no silicide or aluminide among them. They were listed beforehand, but the model was then changed after runs on closely related cycles, and a few weren't calculated. In rev-vdW-DF2 it grew the metal in 13 of 15 that did (7 if every adsorbate crowds every other, and 4 in RPBE), though two of those were only a Cu precursor's own decomposition. The count stayed at 13 until more of nitrogen's steps were added, which made it 14, but that came after these results had been seen, so the gain is no test. It grew the metal in just 2 of 12 more that had been set aside as poorer tests. It grew a conducting nitride in 2 of 10 that did, and only from 450 °C. Of 28 that gave an oxide, another nitride or nothing, it wrongly grew the conductor in 11 (4 with that crowding), and nothing in 14. With O₂ or O₃ as the only co-reactant, all 12 processes of Co, Cu, Ni and W really gave oxides, but it gave the metal in 7. It was off by a mean 122 K (23% of the absolute temperature; +89 K with its sign) in 11 lowest reported temperatures of growth, most of all on the nitrides, against 79 K for guessing their median. In 11 temperatures of decomposition, many only bounds and none on Cu or Ni, it was off by 264 K (51%; +264 K), or 135 K (26%; +84 K) with graphite, against 66 K. Those figures count as 650 °C the 2 that didn't grow below that, and the 7 that didn't decompose (1 with graphite).", "Against the tabulated enthalpies of 26 whole reactions of 12 precursors (halides, carbonyls and RuO₄), for each molecule of precursor, the mean absolute error was 1.57 eV (47% of the mean size) in rev-vdW-DF2, 1.59 (47%) in r²SCAN+rVV10, 1.94 (57%) in optB88-vdW and 1.76 (52%) in RPBE. Every one was too far uphill in every method, so the methods' spread doesn't show this error. VASP repeated three of them in all but RPBE, and was a further 0.05 to 0.36 eV uphill (2% to 13% of the error). In rev-vdW-DF2, 93 differences between them of over 0.3 eV (5.1 on average) were 15% off, and 95% had the right sign. So rev-vdW-DF2 missed our pass mark (0.5 eV and 15%). For 3 that burn two precursors' ligands, the mean absolute error was 5.53 eV (8.9% of the mean size) in rev-vdW-DF2, 4.46 (7.1%) in r²SCAN+rVV10, 5.67 (9.1%) in optB88-vdW and 4.88 (7.8%) in RPBE. So rev-vdW-DF2 missed our pass mark (the same).", "Against 15 barriers of small molecules on Ru, Rh, Ir and NiAl, derived from measurements (three are those of functionals that match molecular beams, one of them RPBE), the mean absolute error was 0.41 eV (46% of the mean size) in rev-vdW-DF2, 0.50 (55%) in r²SCAN+rVV10, 0.35 (39%) in optB88-vdW and 0.16 (18%) in RPBE. On average rev-vdW-DF2 put the 7 from the gas 0.56 eV (77%) too low, the 5 splittings on the surface 0.29 eV (31%) too low and the 3 recombinations 0.28 eV (22%) too high. In rev-vdW-DF2, 29 differences between them of over 0.2 eV (0.87 on average) were 58% off, and 86% had the right sign. So rev-vdW-DF2 missed our pass mark (0.2 eV and 25%, with differences under 50% off and 85% right in sign). RPBE met it. Trends between faces are barely tested. No measured case had a halogen, a precursor or a large ligand, or was on Mo or a silicide.", "Against 9 binding energies of H, O and small molecules on Ru, Rh and Ir, derived from measurements, the mean absolute error was 0.33 eV (29% of the mean size) in rev-vdW-DF2, 0.49 (43%) in r²SCAN+rVV10, 0.33 (29%) in optB88-vdW and 0.29 (25%) in RPBE. In rev-vdW-DF2, all of them were too strong. RPBE's error is mostly that of NH₃ and two alkanes, which it binds too weakly or not at all. In rev-vdW-DF2, 7 differences between them of over 0.2 eV (0.61 on average) were 25% off, and 100% had the right sign. So rev-vdW-DF2 missed our pass mark (0.2 eV and 25%, with differences under 50% off and 85% right in sign). Trends between faces are barely tested. No measured case had a halogen, a precursor or a large ligand, or was on Mo or a compound."], "this_network": {"fragments": 97, "steps": {"with a saddle": 139, "with no saddle on their lowest proposed path": 1, "with an estimated top": 4}, "layers": 18}, "how_steps_are_given": "Each functional's list is the reaction energy and the barrier (electronic, in eV), and log10 of the rate constant per second at 200, 300 and 400 °C. All are for the bare face, and count from reactants that lie apart, so crowding changes them. A rate is the constant times each reactant's coverage, and a landing's is for one site at its dose's pressure. The bonds and the prefactor are rev-vdW-DF2's, and the prefactor goes with the electronic barrier at 300 °C. The lists of fastest steps rank only scissions, chosen transfers and desorption, and not additions or most other reverse steps, which may be faster.", "cycle": {"simulation": "rev-vdW-DF2's at 400 °C", "outcome": "no growth of ZrSi2, with solid SiC favoured", "route": "A closed route for one unit of film, which doesn't run at any useful rate. It's pieced together from the commonest steps in any of that simulation's cycles, with a preference for taking up a co-reactant and for ordinary by-products.", "net": {"reaction": "Zr(N(CH3)2)3Cp(g) + 2/3 Si3H8(g) → ZrSi2(s) + 3 CH3NCH2(g) + 5/2 C2H4(g) + 5/3 H2(g)", "electronic energy, and free energy at 200, 300 and 400 °C with each gas at 1 bar, in eV": {"rev-vdW-DF2": [3.51, -0.45, -1.21, -1.97], "r²SCAN+rVV10": [4.04, 0.08, -0.69, -1.45], "optB88-vdW": [3.86, -0.1, -0.87, -1.63], "RPBE": [2.58, -1.38, -2.15, -2.91]}, "agreement": "The functionals agree on the sign at 300 °C, where they differ by up to 1.46 eV, or 119% of its mean size."}, "doses": [{"dose": "Zr(N(CH3)2)3Cp", "sum": "Zr(N(CH3)2)3Cp(g) → 2/3 Zr(Cp)* + 1/3 Zr(cyclo[CCHCHCHCH])* + 3 CH3NCH2(g) + 5/3 H2(g)", "steps": [{"step": "Zr(N(CH3)2)3Cp(g) → Zr(N(CH3)2)3(Cp)*", "rev-vdW-DF2": [-1.37, 0.0, 3.7, 3.6, 3.6], "r²SCAN+rVV10": [-1.52, 0.0, 3.7, 3.6, 3.6], "optB88-vdW": [-1.5, 0.0, 3.7, 3.6, 3.6], "RPBE": [0.45, 0.45, -9.8, -8.7, -7.9]}, {"step": "Zr(N(CH3)2)3(Cp)* → Zr(N(CH3)2)2(Cp)* + N(CH3)2*", "rev-vdW-DF2": [-2.08, 0.38, 8.2, 8.9, 9.4], "r²SCAN+rVV10": [-2.11, 0.39, 8.0, 8.8, 9.3], "optB88-vdW": [-1.91, 0.39, 8.0, 8.8, 9.3], "RPBE": [-0.93, 0.51, 6.8, 7.8, 8.4], "bonds_at_the_saddle": "Zr–N 3.18 Å", "log10_prefactor": 12.2}, {"step": "Zr(N(CH3)2)2(Cp)* → Zr(N(CH3)2)(Cp)* + N(CH3)2*", "rev-vdW-DF2": [-0.84, 0.3, 9.8, 10.4, 10.8], "r²SCAN+rVV10": [-0.92, 0.22, 10.7, 11.2, 11.5], "optB88-vdW": [-0.74, 0.32, 9.6, 10.2, 10.7], "RPBE": [-0.95, 0.0, 13.0, 13.1, 13.1], "bonds_at_the_saddle": "Zr–N 2.90 Å", "log10_prefactor": 13.1}, {"step": "Zr(N(CH3)2)(Cp)* → Zr(Cp)* + N(CH3)2*", "rev-vdW-DF2": [-0.73, 0.3, 9.8, 10.4, 10.8], "r²SCAN+rVV10": [-0.79, 0.28, 9.9, 10.5, 10.9], "optB88-vdW": [-0.68, 0.27, 10.1, 10.6, 11.0], "RPBE": [-0.91, 0.0, 13.0, 13.1, 13.1], "bonds_at_the_saddle": "Zr–N 2.88 Å", "log10_prefactor": 13.0}, {"step": "Zr(Cp)* → Zr(cyclo[CCHCHCHCH])* + H*", "times": "1/3", "rev-vdW-DF2": [0.34, 1.77, -5.3, -2.3, -0.1], "r²SCAN+rVV10": [0.32, 1.88, -6.6, -3.3, -1.0], "optB88-vdW": [0.43, 1.83, -6.0, -2.9, -0.6], "RPBE": [0.74, 2.05, -8.4, -4.8, -2.3], "bonds_at_the_saddle": "C–H 2.03 Å", "log10_prefactor": 13.2}, {"step": "N(CH3)2* → CH3NCH2* + H*", "times": "3", "rev-vdW-DF2": [0.3, 1.29, 1.1, 3.2, 4.7], "r²SCAN+rVV10": [0.22, 1.4, 0.0, 2.3, 3.9], "optB88-vdW": [0.32, 1.35, 0.4, 2.6, 4.2], "RPBE": [0.37, 1.42, -0.3, 2.0, 3.7], "bonds_at_the_saddle": "C–H 1.78 Å", "log10_prefactor": 14.5}, {"step": "CH3NCH2* → CH3NCH2(g)", "times": "3", "rev-vdW-DF2": [1.79, 1.79, 0.0, 3.1, 5.3], "r²SCAN+rVV10": [1.98, 1.98, -2.1, 1.5, 3.9], "optB88-vdW": [1.78, 1.78, 0.1, 3.3, 5.4], "RPBE": [0.82, 0.82, 10.3, 11.7, 12.6], "log10_prefactor": 18.9}, {"step": "2 H* → H2*", "times": "5/3", "rev-vdW-DF2": [0.97, 1.3, 0.1, 2.5, 4.1], "r²SCAN+rVV10": [1.15, 1.46, -1.6, 1.0, 2.9], "optB88-vdW": [0.96, 1.33, -0.2, 2.1, 3.8], "RPBE": [0.93, 1.29, 0.2, 2.5, 4.1], "bonds_at_the_saddle": "H–H 1.20 Å", "log10_prefactor": 13.8}, {"step": "H2* → H2(g)", "times": "5/3", "rev-vdW-DF2": [0.14, 0.14, 13.0, 13.1, 13.1], "r²SCAN+rVV10": [0.17, 0.17, 13.0, 13.1, 13.1], "optB88-vdW": [0.11, 0.11, 13.0, 13.1, 13.1], "RPBE": [-0.06, 0.0, 13.0, 13.1, 13.1], "log10_prefactor": 14.3}]}, {"dose": "Si3H8", "sum": "2/3 Zr(Cp)* + 1/3 Zr(cyclo[CCHCHCHCH])* + 2/3 Si3H8(g) → ZrSi2(s) + 5/2 C2H4(g)", "steps": [{"step": "Zr(Cp)* → Zr(cyclo[CCHCHCHCH])* + H*", "times": "2/3", "values": "as above"}, {"step": "Zr(cyclo[CCHCHCHCH])* → Zr* + cyclo[CCHCHCHCH]*", "rev-vdW-DF2": [0.97, 2.36, -11.2, -6.8, -3.8], "r²SCAN+rVV10": [1.06, 2.5, -12.7, -8.1, -4.8], "optB88-vdW": [0.95, 2.29, -10.5, -6.3, -3.3], "RPBE": [1.01, 2.18, -9.3, -5.3, -2.5], "bonds_at_the_saddle": "Zr–C 2.67 Å", "log10_prefactor": 13.9}, {"step": "cyclo[CCHCHCHCH]* → cyclo[CCCHCHCH]* + H*", "rev-vdW-DF2": [-0.29, 0.83, 6.5, 7.7, 8.6], "r²SCAN+rVV10": [-0.38, 0.84, 6.4, 7.7, 8.5], "optB88-vdW": [-0.27, 0.92, 5.5, 6.9, 7.9], "RPBE": [-0.27, 0.87, 6.1, 7.4, 8.3], "bonds_at_the_saddle": "C–H 1.52 Å", "log10_prefactor": 15.0}, {"step": "Si3H8(g) → Si3H8*", "times": "2/3", "rev-vdW-DF2": [-0.81, 0.0, 4.9, 4.9, 4.8], "r²SCAN+rVV10": [-0.77, 0.0, 4.9, 4.9, 4.8], "optB88-vdW": [-0.83, 0.0, 4.9, 4.9, 4.8], "RPBE": [0.35, 0.35, -4.2, -3.4, -2.7]}, {"step": "cyclo[CCCHCHCH]* → CCHCHCHC*", "rev-vdW-DF2": [0.86, 1.14, 1.3, 3.4, 4.8], "r²SCAN+rVV10": [0.83, 1.23, 0.3, 2.5, 4.1], "optB88-vdW": [0.78, 1.07, 2.0, 3.9, 5.3], "RPBE": [0.76, 1.13, 1.4, 3.4, 4.9], "bonds_at_the_saddle": "C–C 2.31 Å", "log10_prefactor": 13.4}, {"step": "CCHCHCHC* → CHCHCHC* + C*", "rev-vdW-DF2": [-0.61, 0.88, 3.6, 5.2, 6.3], "r²SCAN+rVV10": [-0.61, 0.93, 3.0, 4.6, 5.8], "optB88-vdW": [-0.53, 0.89, 3.5, 5.1, 6.2], "RPBE": [-0.19, 0.98, 2.5, 4.2, 5.5], "bonds_at_the_saddle": "C–C 2.18 Å", "log10_prefactor": 12.9}, {"step": "Si3H8* → SiH3SiHSiH3* + H*", "times": "2/3", "rev-vdW-DF2": [-1.37, 0.0, 13.0, 13.1, 13.1], "r²SCAN+rVV10": [-1.53, 0.0, 13.0, 13.1, 13.1], "optB88-vdW": [-1.25, 0.11, 11.7, 11.8, 11.8], "RPBE": [-1.37, 0.13, 11.5, 11.5, 11.6], "bonds_at_the_saddle": "Si–H 2.20 Å", "log10_prefactor": 13.1}, {"step": "SiH3SiHSiH3* → SiH3SiH* + SiH3*", "times": "2/3", "rev-vdW-DF2": [-0.92, 8.3, 9.1, 9.6], "r²SCAN+rVV10": [-1.02, 0.42, 8.5, 9.3, 9.8], "optB88-vdW": [-0.8, 0.54, 7.2, 8.2, 8.9], "RPBE": [-0.63, 0.5, 7.7, 8.6, 9.2], "bonds_at_the_saddle": "Si–Si 3.15 Å", "log10_prefactor": 13.0}, {"step": "CHCHCHC* → CHCHC* + CH*", "rev-vdW-DF2": [-0.64, 1.27, 0.2, 2.5, 4.1], "r²SCAN+rVV10": [-0.81, 1.3, -0.1, 2.3, 3.9], "optB88-vdW": [-0.67, 1.23, 0.6, 2.8, 4.4], "RPBE": [-0.7, 1.26, 0.4, 2.6, 4.2], "bonds_at_the_saddle": "C–C 2.25 Å", "log10_prefactor": 13.6}, {"step": "CHCHC* → CHCC* + H*", "rev-vdW-DF2": [0.22, 1.46, -0.6, 1.8, 3.6], "r²SCAN+rVV10": [0.15, 1.52, -1.3, 1.2, 3.1], "optB88-vdW": [0.23, 1.52, -1.3, 1.3, 3.1], "RPBE": [0.3, 1.57, -1.9, 0.8, 2.7], "bonds_at_the_saddle": "C–H 1.38 Å", "log10_prefactor": 14.6}, {"step": "SiH3SiH* → SiH3* + SiH*", "times": "2/3", "rev-vdW-DF2": [-0.68, 0.54, 7.3, 8.3, 9.0], "r²SCAN+rVV10": [-0.87, 0.53, 7.4, 8.4, 9.1], "optB88-vdW": [-0.69, 0.56, 7.1, 8.1, 8.9], "RPBE": [-0.78, 0.43, 8.4, 9.3, 9.8], "bonds_at_the_saddle": "Si–Si 2.57 Å", "log10_prefactor": 13.1}, {"step": "CHCC* → CCC* + H*", "rev-vdW-DF2": [0.41, 1.41, -0.7, 1.7, 3.4], "r²SCAN+rVV10": [0.39, 1.49, -1.5, 1.1, 2.9], "optB88-vdW": [0.4, 1.45, -1.1, 1.4, 3.2], "RPBE": [0.48, 1.47, -1.3, 1.2, 3.0], "bonds_at_the_saddle": "C–H 1.51 Å", "log10_prefactor": 14.1}, {"step": "CCC* → C2* + C*", "rev-vdW-DF2": [-0.04, 1.38, -1.0, 1.5, 3.3], "r²SCAN+rVV10": [-0.2, 1.51, -2.3, 0.4, 2.3], "optB88-vdW": [-0.09, 1.35, -0.6, 1.8, 3.5], "RPBE": [0.04, 1.48, -2.0, 0.7, 2.6], "bonds_at_the_saddle": "C–C 1.91 Å", "log10_prefactor": 13.7}, {"step": "SiH3* → SiH2* + H*", "times": "4/3", "rev-vdW-DF2": [-0.27, 0.48, 8.3, 9.1, 9.6], "r²SCAN+rVV10": [-0.37, 0.5, 8.2, 9.0, 9.5], "optB88-vdW": [-0.17, 0.59, 7.2, 8.2, 8.8], "RPBE": [-0.21, 0.56, 7.5, 8.4, 9.1], "bonds_at_the_saddle": "Si–H 2.18 Å", "log10_prefactor": 13.3}, {"step": "SiH2* → SiH* + H*", "times": "4/3", "rev-vdW-DF2": [-0.47, 0.27, 10.9, 11.3, 11.6], "r²SCAN+rVV10": [-0.57, 0.28, 10.8, 11.3, 11.6], "optB88-vdW": [-0.46, 0.3, 10.6, 11.1, 11.4], "RPBE": [-0.48, 0.26, 11.0, 11.4, 11.7], "bonds_at_the_saddle": "Si–H 2.05 Å", "log10_prefactor": 13.7}, {"step": "SiH* → Si* + H*", "times": "2", "rev-vdW-DF2": [-0.23, 0.49, 8.5, 9.3, 9.8], "r²SCAN+rVV10": [-0.21, 0.64, 6.9, 7.9, 8.7], "optB88-vdW": [-0.22, 0.51, 8.2, 9.1, 9.7], "RPBE": [-0.18, 0.52, 8.1, 8.9, 9.6], "bonds_at_the_saddle": "Si–H 2.09 Å", "log10_prefactor": 13.6}, {"step": "C2* + H* → CHC*", "rev-vdW-DF2": [0.05, 1.29, -0.3, 2.0, 3.6], "r²SCAN+rVV10": [0.19, 1.46, -2.1, 0.6, 2.4], "optB88-vdW": [0.07, 1.34, -0.8, 1.6, 3.3], "RPBE": [-0.05, 1.27, -0.1, 2.2, 3.8], "bonds_at_the_saddle": "C–H 1.63 Å", "log10_prefactor": 13.4}, {"step": "CHC* → CH* + C*", "rev-vdW-DF2": [-0.7, 1.15, 1.4, 3.5, 4.9], "r²SCAN+rVV10": [-0.84, 1.3, -0.1, 2.2, 3.8], "optB88-vdW": [-0.69, 1.14, 1.5, 3.5, 5.0], "RPBE": [-0.7, 1.21, 0.8, 2.9, 4.5], "bonds_at_the_saddle": "C–C 2.25 Å", "log10_prefactor": 13.6}, {"step": "C* + H* → CH*", "times": "3", "rev-vdW-DF2": [-0.1, 1.52, -2.8, 0.0, 2.0], "r²SCAN+rVV10": [-0.07, 1.66, -4.2, -1.2, 1.0], "optB88-vdW": [-0.06, 1.54, -3.0, -0.1, 1.8], "RPBE": [-0.19, 1.47, -2.2, 0.5, 2.4], "bonds_at_the_saddle": "C–H 1.68 Å", "log10_prefactor": 13.4}, {"step": "CH* + H* → CH2*", "times": "5", "rev-vdW-DF2": [0.38, 1.14, 1.2, 3.3, 4.8], "r²SCAN+rVV10": [1.33, -0.8, 1.6, 3.4], "optB88-vdW": [0.32, 1.15, 1.1, 3.2, 4.7], "RPBE": [0.29, 1.17, 0.9, 3.0, 4.5], "bonds_at_the_saddle": "C–H 1.63 Å", "log10_prefactor": 13.3}, {"step": "2 CH2* → C2H4*", "times": "5/2", "rev-vdW-DF2": [0.09, 0.79, 3.7, 5.2, 6.3], "r²SCAN+rVV10": [0.14, 0.91, 2.4, 4.1, 5.3], "optB88-vdW": [0.16, 0.86, 2.9, 4.5, 5.7], "RPBE": [0.08, 0.9, 2.5, 4.2, 5.4], "bonds_at_the_saddle": "C–C 2.06 Å", "log10_prefactor": 12.1}, {"step": "C2H4* → C2H4(g)", "times": "5/2", "rev-vdW-DF2": [1.25, 1.25, 4.0, 6.3, 7.8], "r²SCAN+rVV10": [1.45, 1.45, 1.9, 4.5, 6.3], "optB88-vdW": [1.18, 1.18, 4.9, 7.0, 8.4], "RPBE": [0.53, 0.53, 11.8, 12.7, 13.1], "log10_prefactor": 17.3}, {"step": "Zr* → Zr(s)", "reaction_energy_eV": {"rev-vdW-DF2": 0.42, "r²SCAN+rVV10": 0.54, "optB88-vdW": 0.37}}, {"step": "1/2 Zr(s) + Si* → 1/2 ZrSi2(s)", "times": "2", "reaction_energy_eV": {"rev-vdW-DF2": -0.78, "r²SCAN+rVV10": -0.8, "optB88-vdW": -0.73, "RPBE": -0.72}}]}]}, "competing_reactions": {"fastest_steps_of_each_reactant_and_ligand": {"Zr(N(CH3)2)3(Cp)*": [{"step": "Zr(N(CH3)2)3(Cp)* → Zr(N(CH3)2)3Cp(g)", "rev-vdW-DF2": [1.37, 1.37, 7.1, 9.4, 11.0], "r²SCAN+rVV10": [1.52, 1.52, 5.5, 8.1, 9.9], "optB88-vdW": [1.5, 1.5, 5.7, 8.3, 10.1], "RPBE": [-0.45, 0.0, 13.0, 13.1, 13.1], "log10_prefactor": 21.4}, {"step": "Zr(N(CH3)2)3(Cp)* → Zr(N(CH3)2)2(Cp)* + N(CH3)2*", "values": "as above"}, {"step": "Zr(N(CH3)2)3(Cp)* → Zr(cyclo[CCHCHCHCH])(N(CH3)2)3* + H*", "rev-vdW-DF2": [-1.14, 0.52, 6.6, 7.4, 7.9], "r²SCAN+rVV10": [-1.29, 0.52, 6.6, 7.3, 7.9], "optB88-vdW": [-1.01, 0.64, 5.3, 6.3, 7.0], "RPBE": [-0.36, 1.09, 0.6, 2.4, 3.6], "bonds_at_the_saddle": "C–H 1.48 Å", "log10_prefactor": 11.9}], "Si3H8*": [{"step": "Si3H8* → SiH3SiHSiH3* + H*", "values": "as above"}, {"step": "Si3H8* → SiH3SiH2SiH2* + H*", "rev-vdW-DF2": [-1.41, 0.17, 11.6, 11.8, 12.0], "r²SCAN+rVV10": [-1.62, 0.17, 11.7, 11.9, 12.0], "optB88-vdW": [-1.33, 0.25, 10.8, 11.1, 11.4], "RPBE": [-1.33, 0.24, 10.9, 11.2, 11.4], "bonds_at_the_saddle": "Si–H 1.83 Å", "log10_prefactor": 13.3}, {"step": "Si3H8* → SiH3SiH2* + SiH3*", "rev-vdW-DF2": [-1.77, 0.1, 11.3, 11.4, 11.5], "r²SCAN+rVV10": [-1.96, 0.07, 11.7, 11.7, 11.7], "optB88-vdW": [-1.62, 0.2, 10.3, 10.6, 10.8], "RPBE": [-1.59, 0.23, 10.0, 10.3, 10.5], "bonds_at_the_saddle": "Si–Si 2.37 Å", "log10_prefactor": 12.3}, {"step": "Si3H8* → Si3H8(g)", "rev-vdW-DF2": [0.81, 0.81, 9.8, 11.1, 12.0], "r²SCAN+rVV10": [0.77, 0.77, 10.1, 11.4, 12.3], "optB88-vdW": [0.83, 0.83, 9.6, 11.0, 11.9], "RPBE": [-0.35, 0.0, 13.0, 13.1, 13.1], "log10_prefactor": 18.2}], "N(CH3)2*": [{"step": "N(CH3)2* → CH3NCH2* + H*", "values": "as above"}], "(Cp)*": [{"step": "(Cp)* → cyclo[CCHCHCHCH]* + H*", "rev-vdW-DF2": [-0.56, 1.07, 3.6, 5.3, 6.5], "r²SCAN+rVV10": [-0.57, 1.17, 2.5, 4.4, 5.7], "optB88-vdW": [-0.52, 1.09, 3.3, 5.1, 6.3], "RPBE": [-0.41, 0.96, 4.7, 6.2, 7.3], "bonds_at_the_saddle": "C–H 1.67 Å", "log10_prefactor": 14.7}]}, "the_precursor_alone": {"about": "One dose and purge of the precursor on the clean face at 400 °C, in rev-vdW-DF2's simulation.", "gases_given_off_less_taken_up_per_nm2": {"H2(g)": 3.0, "Zr(N(CH3)2)3Cp(g)": -0.36, "CH3NCH2(g)": 0.15, "HCN(g)": 0.0089}, "left_on_each_nm2": {"Si*": 5.0, "C*": 1.4, "N*": 0.92, "Zr(cyclo[CCHCHCHCH])*": 0.32, "CCC*": 0.16}, "one_of_its_routes": "Zr(N(CH3)2)3Cp(g) → Zr(cyclo[CCHCHCHCH])* + 3 CH3NCH2(g) + 2 H2(g)", "steps": [{"step": "Zr(N(CH3)2)3Cp(g) → Zr(N(CH3)2)3(Cp)*", "values": "as above"}, {"step": "Zr(N(CH3)2)3(Cp)* → Zr(N(CH3)2)2(Cp)* + N(CH3)2*", "values": "as above"}, {"step": "Zr(N(CH3)2)2(Cp)* → Zr(N(CH3)2)(Cp)* + N(CH3)2*", "values": "as above"}, {"step": "Zr(N(CH3)2)(Cp)* → Zr(Cp)* + N(CH3)2*", "values": "as above"}, {"step": "Zr(Cp)* → Zr(cyclo[CCHCHCHCH])* + H*", "values": "as above"}, {"step": "N(CH3)2* → CH3NCH2* + H*", "times": "3", "values": "as above"}, {"step": "CH3NCH2* → CH3NCH2(g)", "times": "3", "values": "as above"}, {"step": "2 H* → H2*", "times": "2", "values": "as above"}, {"step": "H2* → H2(g)", "times": "2", "values": "as above"}]}, "by_thermodynamics": {"about": "Each reactant's most favourable overall reaction by itself or with the film, whatever its rate, among the calculated solids and this network's gases, by rev-vdW-DF2's free energy at 300 °C.", "Zr(N(CH3)2)3Cp": {"reaction": "9 ZrSi2(s) + Zr(N(CH3)2)3Cp(g) → 7 ZrSi(s) + 11 SiC(s) + 3 ZrN(s) + 23/2 H2(g)", "electronic energy, and free energy at 200, 300 and 400 °C with each gas at 1 bar, in eV": {"rev-vdW-DF2": [-8.22, -15.51, -16.51, -17.52], "r²SCAN+rVV10": [-9.4, -16.69, -17.68, -18.7], "optB88-vdW": [-9.44, -16.73, -17.73, -18.74], "RPBE": [-3.82, -11.11, -12.1, -13.12]}, "agreement": "The functionals agree on the sign at 300 °C, where they differ by up to 5.63 eV, or 35% of its mean size."}, "Si3H8": {"reaction": "Si3H8(g) → 3 Si(s) + 4 H2(g)", "electronic energy, and free energy at 200, 300 and 400 °C with each gas at 1 bar, in eV": {"rev-vdW-DF2": [-0.87, -2.29, -2.55, -2.82], "r²SCAN+rVV10": [-0.72, -2.15, -2.41, -2.68], "optB88-vdW": [-0.78, -2.2, -2.47, -2.74], "RPBE": [-0.21, -1.63, -1.89, -2.16]}, "agreement": "The functionals agree on the sign at 300 °C, where they differ by up to 0.66 eV, or 28% of its mean size."}}, "decomposition_in_the_gas": {"method": "Single points in Gaussian bases in our DFT code, on PBE0-D3(BJ) structures, for the single steps that a search with the learned potential OrbMol-v2 found likeliest. Saddles have transition-state theory's rates, and bonds that break without one a ceiling, from rejoining at every collision. The rates are for 10 Pa of the vapour in 100 Pa of N2, and are forward ones alone, so less is lost where the products rejoin. Surfaces, chains and routes of several steps aren't counted, and can be far faster. Against 5 measured rates of silanes' and aluminium alkyls' eliminations at high pressure, the rates were off by a mean factor of 18.1 in ωB97M-V, 19.8 in PBE0-D3(BJ) and 86.0 in r²SCAN-D4. As free-energy barriers, in ωB97M-V, 8 differences between them of over 0.2 eV (0.68 on average) were 29% off, and 100% had the right sign. So ωB97M-V missed our pass mark (tenfold, with differences under 50% off and 85% right in sign). No transition metal's rate was checked, nor the slowing at low pressure. These rates aren't in the simulation.", "Zr(N(CH3)2)3Cp": {"fastest_at_400_°C": "Zr(N(CH3)2)3Cp → Zr(CH3NCH2)(N(CH3)2)Cp + HN(CH3)2", "log10 of the calculated channels' forward rate per second at 200, 300 and 400 °C": {"ωB97M-V": [-3.5, 0.3, 2.1], "PBE0-D3(BJ)": [-3.2, 0.6, 3.2], "r²SCAN-D4": [-3.8, 0.2, 3.0], "ωB97M(2)": [-3.7, 0.2, 2.3]}}, "Si3H8": {"fastest_at_400_°C": "Si3H8 → SiH3SiH + SiH4", "log10 of a ceiling on the calculated channels' forward rate per second at 200, 300 and 400 °C": {"ωB97M-V": [-6.4, -2.3, 0.6], "PBE0-D3(BJ)": [-8.8, -4.2, -1.2], "r²SCAN-D4": [-8.9, -4.2, -1.1], "ωB97M(2)": [-6.9, -2.7, 0.2], "CCSD(T)": [-7.0, -2.7, 0.2]}}}}, "simulated_growth": {"about": "Simulated every 25 °C. Growth is the metal's atoms a nm² in the last cycle, and counts from 0.15. It's unlimited, as in chemical vapour deposition, if it's over 30 or if a dose of the precursor by itself still deposits over a quarter as much after 200 to 1,900 s of it, on the shared steps, which lack any traps or routes that this cycle's add. That deposit may then still be changing, by tenfold or more. What one reactant deposits otherwise is named at about that share, and etching is a net loss of the metal. Such rates assume an endless supply of gas. Self-limited growth needn't be saturated, since the cycle may clear the residues that stop a reactant by itself. A window is where growth is self-limited, the metal's share of the deposit is within 9 at.% of the film's, the precursor doesn't go on depositing with its residues, and no foreign solid is named. One is named only if it's favoured at the end of every dose (in unlimited growth, of the precursor's), among the elements and the incomplete set of compounds, nearly all binary, that were calculated. The face also has to hold over one atom a nm² of each of its foreign elements, even if only in whole ligands, so a solid may be favoured within a window too. Of several, the one that gains most for each of its atoms is named, though another may be more stable. All four functionals put every checked deposition from a halide, a carbonyl or RuO4 too far uphill, by about half of its enthalpy's mean size, so a lack of growth, or etching, may be false even where they agree.", "doubt": "The precursor's carbon has no sink in the model's main runs, so any that stays shuts the face, and limits the growth by assumption. A lack of deposition by the precursor alone, or a window's upper end, is therefore no sign that it's stable. In the other limit, if its carbon can also become graphite with no barrier, which may be too easy, the precursor alone still stops up to 650 °C in rev-vdW-DF2. Other residues, or fragments that don't reach bare C, can still shut the face, so that is no sign of stability either.", "rev-vdW-DF2": {"outcomes": {"50 to 100 °C": "no growth of ZrSi2, with solid Si3N4 favoured", "125 to 175 °C": "no growth of ZrSi2, with solid SiC favoured", "200 to 225 °C": "no growth of ZrSi2, with solid Si3N4 favoured", "250 to 650 °C": "no growth of ZrSi2, with solid SiC favoured"}, "°C": [100, 150, 200, 250, 300, 350, 400], "Zr in a cycle": [0, 0, 0, 0, 0, 0, 0], "Si in a cycle": [0, 0, 0, 0, 0, 0, 0.0073], "Zr from the precursor alone, with no sink for its carbon": [0, 0, 0, 0, 0, 0, 0], "Zr from the precursor alone, if its residues can form solids, and its carbon graphite, with no barrier": [0, 0, 0, 0, 0, 0, 0], "still_changing_in_the_last_cycle": "425 to 650 °C", "C left in broken ligands by its first dose": [4.0, 7.3, 6.1, 3.3, 3.4, 3.2, 3.5], "at_400_°C_where_the_cycles_give_no_growth": {"left_on_each_nm2": {"Si*": 16, "CCC*": 1.8, "N*": 1.8, "Zr(cyclo[CCHCHCHCH])*": 1.0}, "most_limiting_step": "None was confirmed. Making Zr(cyclo[CCHCHCHCH])* → Zr* + cyclo[CCHCHCHCH]* ten times faster both ways raises the growth a few cycles later from 0.0036 to 0.028, the most of 1 tried that pile up no residue, but that gain fades. Over the last 20 of 200 more cycles the mean growth is 0.0012 with that haste, and 0.0024 without. No other step was followed so long."}}, "r²SCAN+rVV10": {"outcomes": {"50 to 125 °C": "no growth of ZrSi2, with solid Si3N4 favoured", "150 to 650 °C": "no growth of ZrSi2, with solid SiC favoured"}, "°C": [100, 150, 200, 250, 300, 350, 400], "Zr in a cycle": [0, 0, 0, 0, 0, 0, 0], "Si in a cycle": [0, 0, 0, 0, 0, 0, 0], "Zr from the precursor alone, with no sink for its carbon": [0, 0, 0, 0, 0, 0, 0], "Zr from the precursor alone, if its residues can form solids, and its carbon graphite, with no barrier": [0, 0, 0, 0, 0, 0, 0], "still_changing_in_the_last_cycle": "475 to 650 °C", "C left in broken ligands by its first dose": [3.7, 8.0, 8.7, 7.5, 5.0, 2.7, 3.3], "at_400_°C_where_the_cycles_give_no_growth": {"left_on_each_nm2": {"Si*": 16, "Zr(cyclo[CCHCHCHCH])*": 1.2, "N*": 1.1, "CCC*": 0.68}, "most_limiting_step": "The face is still slowly filling with C, of which the doses remove less than they bring."}}, "optB88-vdW": {"outcomes": {"50 to 75 °C": "no growth of ZrSi2, with solid Si3N4 favoured", "100 to 650 °C": "no growth of ZrSi2, with solid SiC favoured"}, "°C": [100, 150, 200, 250, 300, 350, 400], "Zr in a cycle": [0, 0, 0, 0, 0, 0, 0.0078], "Si in a cycle": [0, 0, 0, 0, 0, 0, 0.016], "Zr from the precursor alone, with no sink for its carbon": [0, 0, 0, 0, 0, 0, 0], "Zr from the precursor alone, if its residues can form solids, and its carbon graphite, with no barrier": [0, 0, 0, 0, 0, 0, 0.0054], "still_changing_in_the_last_cycle": "425 to 450 and 550 to 650 °C", "C left in broken ligands by its first dose": [4.9, 8.3, 7.7, 4.9, 2.7, 3.5, 4.1], "at_400_°C_where_the_cycles_give_no_growth": {"left_on_each_nm2": {"Si*": 16, "CCC*": 2.3, "N*": 1.2, "Zr(cyclo[CCHCHCHCH])*": 0.74}, "most_limiting_step": "The face is still slowly filling with C, of which the doses remove less than they bring."}}, "RPBE": {"outcomes": {"50 to 650 °C": "no growth of ZrSi2"}, "°C": [100, 150, 200, 250, 300, 350, 400], "Zr in a cycle": [0, 0, 0, 0, 0, 0, 0], "Si in a cycle": [0, 0, 0, 0, 0, 0, 0], "Zr from the precursor alone, with no sink for its carbon": [0, 0, 0, 0, 0, 0, 0], "Zr from the precursor alone, if its residues can form solids, and its carbon graphite, with no barrier": [0, 0, 0, 0, 0, 0, 0], "C left in broken ligands by its first dose": [0, 0, 0, 0, 0, 0, 0], "at_400_°C_where_the_cycles_give_no_growth": {"left_on_each_nm2": {"Si*": 6.6}}}, "rev-vdW-DF2, if every adsorbate crowds every other": {"50 to 225 °C": "no growth of ZrSi2, with solid SiC favoured", "250 °C": "no growth of ZrSi2, with solid C favoured", "275 to 300 °C": "no growth of ZrSi2, with solid SiC favoured", "325 to 400 °C": "no growth of ZrSi2, with solid C favoured", "425 to 650 °C": "no growth of ZrSi2"}}, "one_simulated_cycle": {"about": "Cycle 100 of rev-vdW-DF2's simulation at 400 °C, on each nm². Only the largest amounts are given.", "doses": [{"dose": "Zr(N(CH3)2)3Cp", "gases_given_off_less_taken_up": {"H2(g)": 0.0058}, "left_after_its_purge": {"Si*": 16, "CCC*": 1.8, "N*": 1.8, "Zr(cyclo[CCHCHCHCH])*": 1.0, "C*": 0.12}, "change_in_solids": {}}, {"dose": "Si3H8", "gases_given_off_less_taken_up": {"H2(g)": 0.014}, "left_after_its_purge": {"Si*": 16, "CCC*": 1.8, "N*": 1.8, "Zr(cyclo[CCHCHCHCH])*": 1.0, "C*": 0.12}, "change_in_solids": {}}], "atoms_still_piling_up_in_each_cycle": {"C": 0.0073}}, "simulated_window_up_to_400_°C": {"rev-vdW-DF2": "none", "r²SCAN+rVV10": "none", "optB88-vdW": "none", "RPBE": "none", "agreement": "No functional has one.", "rev-vdW-DF2, if every adsorbate crowds every other": "none"}}